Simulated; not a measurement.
{"subject": "A step of wet etching: the Si–N bond of SiF₃–NHCH₃, attacked in water by water, with 3 further water molecules", "context": "The cluster is a free molecule that stands for one site of SiCN, with no lattice to hold it. The etchant is met in rinses and every aqueous bath. Clusters and etchants are crossed systematically, so this needn't be a workable etch, and one step's rate isn't a film's etch rate.", "cluster_smiles": "C[NH:2][Si:1](F)(F)F", "etchant_smiles": "[OH2:3]", "numbered_atoms": "1 is the centre, 2 leaves it, and 3 or an atom like it attacks. Protons on N, O, S and halogens are free to move, so the names are of the starting forms.", "total_charge": 0, "method": {"search": "A learned potential (OrbMol-v2), with a correction for the solvent that we fitted to DFT, searched at random for the complexes, intermediates and saddles, with protons passing directly or by way of the other molecules. It kept only paths on which the named etchant breaks the named bond, though a water may bind the centre too, and which leave the cluster's other bonds whole. So an attack by another of the molecules, on another bond or on a capping group may be faster. Most of that search ran on a quicker network that we taught to copy the potential, which then refined the lowest. All structures are closed shells, so no path by way of radicals, or of the solid's own electrons and holes, was searched.", "structures_and_vibrations": "B3LYP-D4 in PySCF, in a C-PCM continuum of water with SMD's radii (but at least 2 Å for metals), then converged the lowest candidates, followed each saddle downhill to both its ends by relaxations in short steps, and gave the vibrations, by differences of its forces. Its basis is def2-SVP on H to F, and def2-TZVP on heavier atoms without the main groups' f functions, with diffuse functions on N, chalcogens and halogens. Every structure, vibration and energy here is from DFT or beyond. ", "energies": "Final energies are single points by PySCF, in the def2-TZVPD basis with density fitting, in SMD's continuum of water at 25 °C, with SMD18's radii for Br and I and at least 2 Å for each metal. Elements past Kr have def2's scalar-relativistic core potentials, and there is no other relativity, no spin–orbit coupling and no counterpoise correction. The second continuum is C-PCM, with 1.2 times the van der Waals radii (1.32 Å for H, and at least 2.4 Å for metals) and no surface tensions. The values in a vacuum are on the same structures. There most ions with two or more negative charges don't bind their last electrons, which only the basis holds in. CCSD(T) is a composite estimate of its basis limit in a vacuum, with ωB97M-V's solvation energy added: Hartree–Fock in quadruple zeta, MP2's correlation extrapolated from triple and quadruple zeta (both by PySCF), and Psi4's DLPNO-CCSD(T) less its local MP2 in triple zeta, with its normal cut-offs, but for a tight one on pairs and looser ones on triples. The bases are jun-cc-pV(n+d)Z for H, B to F and Al to Cl, cc-pwCVnZ for the d block, and aug-cc-pwCVnZ less its highest diffuse shell for the heavier p block, with core potentials from Cu on. The d block's outer cores and the heavier p block's d shells are correlated, and other cores are frozen. On 14 small reactions of ours, the local approximation was 0.014 eV (0.6% of their mean size) from canonical CCSD(T) on average, and at most 0.04 eV (3%), and bound every complex a little too weakly.", "charges_and_bond_orders": "Charges, Wiberg's bond orders (both in intrinsic atomic orbitals) and frontier levels are ωB97M-V's in SMD. Atoms are numbered by their lines in that point's own structure, and angles are in degrees.", "free_energies": "A free energy adds to each method's energy the zero-point and thermal terms of a rigid rotor and harmonic oscillator, with Grimme's free-rotor entropy for soft modes, at 1 mol/L. Each state is the lowest arrangement that was found for it, with no symmetry number or entropy of conformers, so values are for one bond. Changes of conformer and of hydrogen bonds, the moves of protons away from an intermediate's centre or within the reactants' and products' complexes, and a metal's uptake of water are all taken to be fast.", "barriers_and_rates": "The barrier is the largest rise in free energy along the path, from the separate reactants, their complex, or any intermediate that is reached before that rise's top. B3LYP-D4, with estimated thermal terms, judges which minima off the path are so reached. But where such a minimum seemed deep enough to raise the barrier, and its way in lay within about 30 kJ/mol of that top, ωB97M-V at 25 °C settles it for all methods. Every method's barrier is along the path that is lowest by ωB97M-V, which needn't be its own lowest. Rates are Eyring's, with no tunnelling or recrossing. The continuum is that of pure water at 25 °C at every temperature, which is a rough stand-in for a hot or concentrated bath, and its own entropy is counted in the energy. Bringing molecules together costs a gas's entropy here, so a barrier from the separate reactants probably grows too fast with temperature, by roughly 15 kJ/mol in 100 K, and these rates give no reliable activation energy."}, "known_errors": "These calculations missed their check against measurements, in every method. On 31 measured rates of molecules in water, ωB97M-V's barriers are 13 kJ/mol (17%) off on average, which is over a hundredfold in rate. It orders 49 of 53 clearly different pairs of molecules' rates rightly, but its differences are about as far off as the measured ones are large. Against 19 etch rates of Si, Ge and their compounds, each taken as one site's barrier, it's 27 kJ/mol (30%) off, and orders only 16 of 21 clear pairs rightly, so it doesn't predict selectivities. Its 22 activation energies are 30 kJ/mol (51%) too low on average. No molecule tested an oxidation, fluoride's attack on Si, or any bond of Si or Ge but Si–O, and nothing tested HfO₂, ZrO₂, a low-k film or any III–V compound but AlN. For Si–N bonds, ωB97M-V's barriers are 38 kJ/mol (40%) too low on average against six etch rates of silicon nitride, and they wrongly make it faster than silica in dilute HF. In our own tests, three new searches in place of the one, with an earlier and less thorough way of following them up, moved 102 barriers by 4 kJ/mol (6%) on average, 13 of them by over 10, and by at most 26. Converging and vibrating the structures again in a triple-zeta basis on every atom moved 21 smaller cases' barriers by 1.2 kJ/mol (1.4%) on average, and by at most 4. The forces leave out the grid's response. Adding it, on a finer grid, moved 34 structures' free energies by 0.3 kJ/mol on average (0.4% of a typical barrier), and by at most 3.", "separate_reactants": {"about": "The zero of every level is the cluster alone at 1 mol/L, and the etchant together with its waters at 13.8 mol/L, which is pure water's 55.3 shared among such clusters, each in the continuum.", "cluster": {"centre": "Si3", "centre's_charge": 2.08, "centre's_neighbours": [{"atoms": "Si3–N2", "group": "NH(C), which leaves", "length_ang": 1.656, "bond_order": 0.89, "charge": -0.91, "hydrogen_bonds_accepted": 0}, {"atoms": "Si3–F4", "group": "F", "length_ang": 1.6, "bond_order": 0.64, "charge": -0.58, "hydrogen_bonds_accepted": 0, "angle_from_the_leaving_atom": 117}, {"atoms": "Si3–F5", "group": "F", "length_ang": 1.595, "bond_order": 0.65, "charge": -0.58, "hydrogen_bonds_accepted": 0, "angle_from_the_leaving_atom": 113}, {"atoms": "Si3–F6", "group": "F", "length_ang": 1.592, "bond_order": 0.65, "charge": -0.57, "hydrogen_bonds_accepted": 0, "angle_from_the_leaving_atom": 111}], "highest_filled_eV": -9.917, "lowest_empty_eV": 0.813}, "etchant_with_its_waters": {"molecules": "4 H₂O", "highest_filled_eV": -11.552}}, "mechanism": "associative: the centre takes a new group, and the bond breaks afterwards", "lowest_path_found": [{"point": "the reactants' complex", "molecules": "SiCH₄NF₃ + 4 H₂O", "free_energy_at_25_C_kJ_per_mol": {"ωB97M-V": 24.3, "PBE0-D3(BJ)": 22.9, "r²SCAN-D4": 22.2, "LC-ωPBE-D3(BJ)": 26.3, "CCSD(T)": 26.4, "ωB97M-V in C-PCM": 28.1}, "energy_without_thermal_terms_by_ωB97M-V_kJ_per_mol": -19.2, "centre": "Si3", "centre's_charge": 2.07, "centre's_neighbours": [{"atoms": "Si3–N2", "group": "NH(C), which leaves", "length_ang": 1.653, "bond_order": 0.9, "charge": -0.91, "hydrogen_bonds_accepted": 0}, {"atoms": "Si3–F4", "group": "F", "length_ang": 1.606, "bond_order": 0.63, "charge": -0.57, "hydrogen_bonds_accepted": 0, "angle_from_the_leaving_atom": 118}, {"atoms": "Si3–F5", "group": "F", "length_ang": 1.595, "bond_order": 0.65, "charge": -0.57, "hydrogen_bonds_accepted": 0, "angle_from_the_leaving_atom": 112}, {"atoms": "Si3–F6", "group": "F", "length_ang": 1.592, "bond_order": 0.66, "charge": -0.57, "hydrogen_bonds_accepted": 0, "angle_from_the_leaving_atom": 111}], "imaginary_modes_counted_as_real_per_cm": ["21i"]}, {"point": "saddle 1", "what": "Between the two ends of its descents, Si3–O9 forms.", "unstable_mode_per_cm": "41i", "that_mode_mostly_changes": ["Si3–O9"], "free_energy_at_25_C_kJ_per_mol": {"ωB97M-V": 23.9, "PBE0-D3(BJ)": 26.0, "r²SCAN-D4": 22.2, "LC-ωPBE-D3(BJ)": 26.5, "CCSD(T)": 26.2, "ωB97M-V in C-PCM": 29.5}, "energy_without_thermal_terms_by_ωB97M-V_kJ_per_mol": -20.1, "note": "By ωB97M-V, with the thermal terms, it lies under a neighbouring minimum, and so is no barrier from that side.", "centre": "Si3", "centre's_charge": 2.06, "centre's_neighbours": [{"atoms": "Si3–N2", "group": "NH(C), which leaves", "length_ang": 1.658, "bond_order": 0.88, "charge": -0.9, "hydrogen_bonds_accepted": 0}, {"atoms": "Si3–F4", "group": "F", "length_ang": 1.6, "bond_order": 0.64, "charge": -0.58, "hydrogen_bonds_accepted": 0, "angle_from_the_leaving_atom": 119}, {"atoms": "Si3–F5", "group": "F", "length_ang": 1.599, "bond_order": 0.64, "charge": -0.58, "hydrogen_bonds_accepted": 0, "angle_from_the_leaving_atom": 110}, {"atoms": "Si3–F6", "group": "F", "length_ang": 1.593, "bond_order": 0.65, "charge": -0.57, "hydrogen_bonds_accepted": 0, "angle_from_the_leaving_atom": 112}, {"atoms": "Si3–O9", "group": "OH₂", "length_ang": 3.209, "bond_order": 0.03, "charge": -0.78, "hydrogen_bonds_accepted": 1, "angle_from_the_leaving_atom": 75}]}, {"point": "intermediate 1", "what": "an adduct", "molecules": "SiCH₆NOF₃ + 3 H₂O", "free_energy_at_25_C_kJ_per_mol": {"ωB97M-V": 9.9, "PBE0-D3(BJ)": 10.1, "r²SCAN-D4": 4.4, "LC-ωPBE-D3(BJ)": 8.4, "CCSD(T)": 15.6, "ωB97M-V in C-PCM": 14.5}, "energy_without_thermal_terms_by_ωB97M-V_kJ_per_mol": -43.2, "centre": "Si3", "centre's_charge": 1.98, "centre's_neighbours": [{"atoms": "Si3–N2", "group": "NH(C), which leaves", "length_ang": 1.716, "bond_order": 0.78, "charge": -0.87, "hydrogen_bonds_accepted": 1}, {"atoms": "Si3–F4", "group": "F", "length_ang": 1.634, "bond_order": 0.59, "charge": -0.6, "hydrogen_bonds_accepted": 0, "angle_from_the_leaving_atom": 123}, {"atoms": "Si3–F5", "group": "F", "length_ang": 1.672, "bond_order": 0.54, "charge": -0.63, "hydrogen_bonds_accepted": 0, "angle_from_the_leaving_atom": 95}, {"atoms": "Si3–F6", "group": "F", "length_ang": 1.635, "bond_order": 0.59, "charge": -0.6, "hydrogen_bonds_accepted": 0, "angle_from_the_leaving_atom": 121}, {"atoms": "Si3–O8", "group": "OH₂", "length_ang": 1.874, "bond_order": 0.42, "charge": -0.73, "hydrogen_bonds_accepted": 0, "angle_from_the_leaving_atom": 91}], "imaginary_modes_counted_as_real_per_cm": ["67i"]}, {"point": "saddle 2", "what": "Between the two ends of its descents, H19 moves from O9 to O8.", "unstable_mode_per_cm": "346i", "that_mode_mostly_changes": ["O9–H19", "O8–H19"], "free_energy_at_25_C_kJ_per_mol": {"ωB97M-V": 18.5, "PBE0-D3(BJ)": 14.2, "r²SCAN-D4": 4.8, "LC-ωPBE-D3(BJ)": 13.7, "CCSD(T)": 29.2, "ωB97M-V in C-PCM": 25.4}, "energy_without_thermal_terms_by_ωB97M-V_kJ_per_mol": -28.5, "centre": "Si3", "centre's_charge": 1.96, "centre's_neighbours": [{"atoms": "Si3–N2", "group": "NH(C), which leaves", "length_ang": 1.736, "bond_order": 0.74, "charge": -0.86, "hydrogen_bonds_accepted": 1}, {"atoms": "Si3–F4", "group": "F", "length_ang": 1.647, "bond_order": 0.59, "charge": -0.6, "hydrogen_bonds_accepted": 0, "angle_from_the_leaving_atom": 123}, {"atoms": "Si3–F5", "group": "F", "length_ang": 1.704, "bond_order": 0.49, "charge": -0.66, "hydrogen_bonds_accepted": 0, "angle_from_the_leaving_atom": 90}, {"atoms": "Si3–F6", "group": "F", "length_ang": 1.697, "bond_order": 0.51, "charge": -0.65, "hydrogen_bonds_accepted": 0, "angle_from_the_leaving_atom": 93}, {"atoms": "Si3–O9", "group": "OH", "length_ang": 1.713, "bond_order": 0.61, "charge": -0.81, "hydrogen_bonds_accepted": 1, "angle_from_the_leaving_atom": 121}], "other_changing_bonds": [{"atoms": "O8–H19", "length_ang": 1.156, "bond_order": 0.47}, {"atoms": "O9–H19", "length_ang": 1.267, "bond_order": 0.36}], "other_imaginary_modes_counted_as_real_per_cm": ["105i"]}, {"point": "intermediate 2", "what": "an adduct", "molecules": "SiCH₅NOF₃⁻ + H₃O⁺ + 2 H₂O", "free_energy_at_25_C_kJ_per_mol": {"ωB97M-V": 17.1, "PBE0-D3(BJ)": 13.2, "r²SCAN-D4": 4.5, "LC-ωPBE-D3(BJ)": 14.7, "CCSD(T)": 28.1, "ωB97M-V in C-PCM": 27.4}, "energy_without_thermal_terms_by_ωB97M-V_kJ_per_mol": -46.2, "centre": "Si3", "centre's_charge": 1.96, "centre's_neighbours": [{"atoms": "Si3–N2", "group": "NH(C), which leaves", "length_ang": 1.738, "bond_order": 0.74, "charge": -0.86, "hydrogen_bonds_accepted": 1}, {"atoms": "Si3–F4", "group": "F", "length_ang": 1.644, "bond_order": 0.59, "charge": -0.6, "hydrogen_bonds_accepted": 0, "angle_from_the_leaving_atom": 122}, {"atoms": "Si3–F5", "group": "F", "length_ang": 1.719, "bond_order": 0.47, "charge": -0.62, "hydrogen_bonds_accepted": 1, "angle_from_the_leaving_atom": 92}, {"atoms": "Si3–F6", "group": "F", "length_ang": 1.71, "bond_order": 0.5, "charge": -0.66, "hydrogen_bonds_accepted": 0, "angle_from_the_leaving_atom": 91}, {"atoms": "Si3–O8", "group": "OH", "length_ang": 1.699, "bond_order": 0.65, "charge": -0.86, "hydrogen_bonds_accepted": 1, "angle_from_the_leaving_atom": 122}]}, {"point": "saddle 3", "what": "Between the two ends of its descents, H19 moves from O9 to O10 and H22 moves from O10 to N2.", "unstable_mode_per_cm": "650i", "that_mode_mostly_changes": ["O9–H19", "O10–H19"], "free_energy_at_25_C_kJ_per_mol": {"ωB97M-V": 15.5, "PBE0-D3(BJ)": 8.5, "r²SCAN-D4": -2.2, "LC-ωPBE-D3(BJ)": 10.8, "CCSD(T)": 28.0, "ωB97M-V in C-PCM": 25.0}, "energy_without_thermal_terms_by_ωB97M-V_kJ_per_mol": -40.5, "note": "By ωB97M-V, with the thermal terms, it lies under a neighbouring minimum, and so is no barrier from that side.", "centre": "Si3", "centre's_charge": 1.96, "centre's_neighbours": [{"atoms": "Si3–N2", "group": "NH(C), which leaves", "length_ang": 1.758, "bond_order": 0.69, "charge": -0.84, "hydrogen_bonds_accepted": 1}, {"atoms": "Si3–F4", "group": "F", "length_ang": 1.642, "bond_order": 0.6, "charge": -0.6, "hydrogen_bonds_accepted": 0, "angle_from_the_leaving_atom": 121}, {"atoms": "Si3–F5", "group": "F", "length_ang": 1.715, "bond_order": 0.47, "charge": -0.62, "hydrogen_bonds_accepted": 1, "angle_from_the_leaving_atom": 92}, {"atoms": "Si3–F6", "group": "F", "length_ang": 1.71, "bond_order": 0.5, "charge": -0.65, "hydrogen_bonds_accepted": 0, "angle_from_the_leaving_atom": 90}, {"atoms": "Si3–O8", "group": "OH", "length_ang": 1.687, "bond_order": 0.68, "charge": -0.88, "hydrogen_bonds_accepted": 1, "angle_from_the_leaving_atom": 121}], "other_changing_bonds": [{"atoms": "N2–H22", "length_ang": 1.606, "bond_order": 0.2}, {"atoms": "O9–H19", "length_ang": 1.232, "bond_order": 0.4}, {"atoms": "O10–H19", "length_ang": 1.193, "bond_order": 0.44}, {"atoms": "O10–H22", "length_ang": 1.049, "bond_order": 0.63}]}, {"point": "intermediate 3", "what": "an adduct", "molecules": "SiCH₆NOF₃ + 3 H₂O", "free_energy_at_25_C_kJ_per_mol": {"ωB97M-V": -55.7, "PBE0-D3(BJ)": -54.3, "r²SCAN-D4": -61.8, "LC-ωPBE-D3(BJ)": -57.4, "CCSD(T)": -54.0, "ωB97M-V in C-PCM": -54.0}, "energy_without_thermal_terms_by_ωB97M-V_kJ_per_mol": -115.3, "centre": "Si3", "centre's_charge": 2.01, "centre's_neighbours": [{"atoms": "Si3–N2", "group": "NH₂(C), which leaves", "length_ang": 1.954, "bond_order": 0.44, "charge": -0.63, "hydrogen_bonds_accepted": 0}, {"atoms": "Si3–F4", "group": "F", "length_ang": 1.673, "bond_order": 0.56, "charge": -0.63, "hydrogen_bonds_accepted": 0, "angle_from_the_leaving_atom": 176}, {"atoms": "Si3–F5", "group": "F", "length_ang": 1.632, "bond_order": 0.59, "charge": -0.6, "hydrogen_bonds_accepted": 0, "angle_from_the_leaving_atom": 87}, {"atoms": "Si3–F6", "group": "F", "length_ang": 1.634, "bond_order": 0.59, "charge": -0.6, "hydrogen_bonds_accepted": 0, "angle_from_the_leaving_atom": 86}, {"atoms": "Si3–O7", "group": "OH", "length_ang": 1.638, "bond_order": 0.75, "charge": -0.91, "hydrogen_bonds_accepted": 1, "angle_from_the_leaving_atom": 88}]}, {"point": "saddle 4", "what": "Between the two ends of its descents, Si3–N2 breaks.", "unstable_mode_per_cm": "129i", "that_mode_mostly_changes": ["N2–Si3"], "free_energy_at_25_C_kJ_per_mol": {"ωB97M-V": -8.6, "PBE0-D3(BJ)": -4.4, "r²SCAN-D4": -16.0, "LC-ωPBE-D3(BJ)": -3.1, "CCSD(T)": -5.1, "ωB97M-V in C-PCM": -7.1}, "energy_without_thermal_terms_by_ωB97M-V_kJ_per_mol": -59.8, "centre": "Si3", "centre's_charge": 2.08, "centre's_neighbours": [{"atoms": "Si3–N2", "group": "NH₂(C), which leaves", "length_ang": 2.848, "bond_order": 0.09, "charge": -0.68, "hydrogen_bonds_accepted": 1}, {"atoms": "Si3–F4", "group": "F", "length_ang": 1.606, "bond_order": 0.63, "charge": -0.59, "hydrogen_bonds_accepted": 0, "angle_from_the_leaving_atom": 172}, {"atoms": "Si3–F5", "group": "F", "length_ang": 1.594, "bond_order": 0.64, "charge": -0.57, "hydrogen_bonds_accepted": 0, "angle_from_the_leaving_atom": 76}, {"atoms": "Si3–F6", "group": "F", "length_ang": 1.594, "bond_order": 0.64, "charge": -0.57, "hydrogen_bonds_accepted": 0, "angle_from_the_leaving_atom": 72}, {"atoms": "Si3–O7", "group": "OH", "length_ang": 1.582, "bond_order": 0.87, "charge": -0.93, "hydrogen_bonds_accepted": 0, "angle_from_the_leaving_atom": 83}]}, {"point": "the products' complex", "molecules": "SiH₂O₂F₃⁻ + CH₆N⁺ + 2 H₂O", "free_energy_at_25_C_kJ_per_mol": {"ωB97M-V": -94.2, "PBE0-D3(BJ)": -91.5, "r²SCAN-D4": -100.2, "LC-ωPBE-D3(BJ)": -96.1, "CCSD(T)": -89.9, "ωB97M-V in C-PCM": -94.0}, "energy_without_thermal_terms_by_ωB97M-V_kJ_per_mol": -156.3, "centre": "Si3", "centre's_charge": 2.01, "centre's_neighbours": [{"atoms": "Si3–N2", "group": "NH₃(C), which leaves", "length_ang": 3.864, "bond_order": 0, "charge": -0.47, "hydrogen_bonds_accepted": 0}, {"atoms": "Si3–F4", "group": "F", "length_ang": 1.689, "bond_order": 0.5, "charge": -0.65, "hydrogen_bonds_accepted": 0}, {"atoms": "Si3–F5", "group": "F", "length_ang": 1.714, "bond_order": 0.5, "charge": -0.66, "hydrogen_bonds_accepted": 0}, {"atoms": "Si3–F6", "group": "F", "length_ang": 1.642, "bond_order": 0.59, "charge": -0.61, "hydrogen_bonds_accepted": 0}, {"atoms": "Si3–O7", "group": "OH", "length_ang": 1.675, "bond_order": 0.68, "charge": -0.89, "hydrogen_bonds_accepted": 1}, {"atoms": "Si3–O10", "group": "OH", "length_ang": 1.675, "bond_order": 0.68, "charge": -0.89, "hydrogen_bonds_accepted": 1}]}], "barrier": {"at_25_C_kJ_per_mol": {"ωB97M-V": 47.1, "PBE0-D3(BJ)": 49.9, "r²SCAN-D4": 45.8, "LC-ωPBE-D3(BJ)": 54.3, "CCSD(T)": 48.9, "ωB97M-V in C-PCM": 46.8}, "range_over_the_methods_kJ_per_mol": 8.5, "that_range_as_percent_of_ωB97M-V's_barrier": 18, "by_ωB97M-V_it_runs": "from intermediate 3 to saddle 4", "its_parts_by_ωB97M-V_kJ_per_mol": {"energy_in_a_vacuum": 28.2, "the_continuum": 27.2, "zero_point_energy": -7.9, "thermal_enthalpy": 0.2, "minus_T_times_entropy": -0.7}, "the_same_rise_by_the_structures'_B3LYP-D4_kJ_per_mol": 53.2}, "rates": [{"celsius": 25, "barrier_by_ωB97M-V_kJ_per_mol": 47.1, "log10_of_the_rate_per_second_in_pure_water": {"ωB97M-V": 4.5, "PBE0-D3(BJ)": 4.1, "r²SCAN-D4": 4.8, "LC-ωPBE-D3(BJ)": 3.3, "CCSD(T)": 4.2, "ωB97M-V in C-PCM": 4.6}}, {"celsius": 80, "barrier_by_ωB97M-V_kJ_per_mol": 47.0, "log10_of_the_rate_per_second_in_pure_water": {"ωB97M-V": 5.9, "PBE0-D3(BJ)": 5.5, "r²SCAN-D4": 6.1, "LC-ωPBE-D3(BJ)": 4.9, "CCSD(T)": 5.7, "ωB97M-V in C-PCM": 6.0}}, {"celsius": 160, "barrier_by_ωB97M-V_kJ_per_mol": 46.8, "log10_of_the_rate_per_second_in_pure_water": {"ωB97M-V": 7.3, "PBE0-D3(BJ)": 7.0, "r²SCAN-D4": 7.5, "LC-ωPBE-D3(BJ)": 6.4, "CCSD(T)": 6.4, "ωB97M-V in C-PCM": 6.6}}], "other_minima": [{"point": "intermediate 4", "what": "an adduct", "molecules": "SiCH₈NO₂F₃ + 2 H₂O", "free_energy_at_25_C_kJ_per_mol": {"ωB97M-V": -53.1, "PBE0-D3(BJ)": -45.9, "r²SCAN-D4": -59.1, "LC-ωPBE-D3(BJ)": -54.5, "CCSD(T)": -44.6, "ωB97M-V in C-PCM": -50.3}, "energy_without_thermal_terms_by_ωB97M-V_kJ_per_mol": -120.9, "centre": "Si3", "centre's_charge": 1.94, "centre's_neighbours": [{"atoms": "Si3–N2", "group": "NH₂(C), which leaves", "length_ang": 1.963, "bond_order": 0.44, "charge": -0.61, "hydrogen_bonds_accepted": 0}, {"atoms": "Si3–F4", "group": "F", "length_ang": 1.68, "bond_order": 0.51, "charge": -0.64, "hydrogen_bonds_accepted": 0, "angle_from_the_leaving_atom": 85}, {"atoms": "Si3–F5", "group": "F", "length_ang": 1.683, "bond_order": 0.53, "charge": -0.64, "hydrogen_bonds_accepted": 0, "angle_from_the_leaving_atom": 87}, {"atoms": "Si3–F6", "group": "F", "length_ang": 1.684, "bond_order": 0.52, "charge": -0.64, "hydrogen_bonds_accepted": 0, "angle_from_the_leaving_atom": 90}, {"atoms": "Si3–O8", "group": "OH₂", "length_ang": 1.926, "bond_order": 0.37, "charge": -0.71, "hydrogen_bonds_accepted": 0, "angle_from_the_leaving_atom": 84}, {"atoms": "Si3–O9", "group": "OH", "length_ang": 1.721, "bond_order": 0.62, "charge": -0.89, "hydrogen_bonds_accepted": 1, "angle_from_the_leaving_atom": 175}], "imaginary_modes_counted_as_real_per_cm": ["15i"]}], "net_reaction": {"about": "That bond's reaction with the neutral reagent, between separate molecules in the continuum with no explicit water, each at 1 mol/L but for water, which is pure. Against eight measured equilibria, ωB97M-V's net reactions are 28 kJ/mol (109%) too favourable for the four in which HF replaces a borate's OH, and 6 (47%) off on average for the rest.", "smiles": "CN[Si](F)(F)F + O >> CN + O[Si](F)(F)F", "free_energy_at_25_C_kJ_per_mol": {"ωB97M-V": -38.4, "PBE0-D3(BJ)": -36.4, "r²SCAN-D4": -42.1, "LC-ωPBE-D3(BJ)": -33.9, "CCSD(T)": -40.1, "ωB97M-V in C-PCM": -38.9}, "energy_without_thermal_terms_by_ωB97M-V_kJ_per_mol": -28.3}, "other_saddles_or_held_points": {"about": "These are the structures' own B3LYP-D4 energies, with no thermal terms, above the reactants' complex. None is on the paths above.", "list": [{"between": ["intermediate 4", "intermediate 3"], "is_a_saddle": true, "energy_kJ_per_mol": -66.2, "changing_bonds_ang": ["Si–O 2.79"]}, {"between": ["the products' complex", "intermediate 4"], "is_a_saddle": true, "energy_kJ_per_mol": -14.5, "changing_bonds_ang": ["N–Si 3.23", "O–H 1.02", "O–H 1.55"]}]}, "starts_in_the_search": 9319, "doubts": ["Some of these results are doubtful; see the notes after them."], "series": ["SiF₃ bound to N, in which what changes is the group that leaves", "SiF₃–NHCH₃ with each etchant"], "structures_ang": {"the separate cluster": ["C -0.523 1.224 -0.554", "N -0.213 -0.210 -0.536", "Si 0.523 -1.045 0.690", "F 2.079 -0.759 0.933", "F -0.122 -0.730 2.115", "F 0.427 -2.613 0.435", "H -1.557 1.390 -0.894", "H 0.160 1.780 -1.216", "H -0.431 1.644 0.458", "H -0.342 -0.680 -1.432"], "the reactants' complex": ["C 2.284 -1.391 0.498", "N 1.581 -0.105 0.456", "Si 1.043 0.761 1.756", "F -0.246 0.209 2.540", "F 2.138 0.862 2.912", "F 0.633 2.239 1.327", "O -1.201 -1.728 -1.041", "O -1.788 2.120 -0.928", "O 0.086 0.491 -2.058", "O -2.606 -0.016 0.596", "H 2.767 -1.533 1.476", "H 3.069 -1.419 -0.272", "H 1.600 -2.240 0.330", "H 1.191 0.130 -0.464", "H -0.680 -1.013 -1.481", "H -0.543 -2.263 -0.571", "H -2.155 1.408 -0.345", "H -2.528 2.393 -1.491", "H 0.214 0.626 -3.009", "H -0.584 1.162 -1.770", "H -2.162 0.010 1.458", "H -2.115 -0.703 0.080"], "saddle 1": ["C -0.464 -0.460 2.240", "N 0.513 0.176 1.352", "Si 2.125 -0.192 1.233", "F 2.567 -1.455 0.356", "F 2.711 -0.547 2.677", "F 2.987 1.023 0.669", "O -2.511 0.088 -0.673", "O -0.775 2.148 -1.190", "O 1.180 0.320 -1.790", "O -0.568 -1.740 -1.335", "H -1.142 0.297 2.664", "H 0.048 -0.958 3.075", "H -1.070 -1.214 1.711", "H 0.095 0.732 0.609", "H -1.872 -0.639 -0.881", "H -2.675 0.011 0.279", "H -1.487 1.482 -1.015", "H -1.125 2.722 -1.888", "H 1.567 0.432 -2.671", "H 0.535 1.063 -1.687", "H 0.120 -1.071 -1.579", "H -0.760 -2.218 -2.155"], "intermediate 1": ["C -1.768 1.240 -1.317", "N -0.713 0.578 -0.538", "Si 0.950 1.001 -0.533", "F 1.550 2.228 0.363", "F 0.865 1.970 -1.892", "F 2.061 0.037 -1.246", "O -0.754 -2.132 -1.507", "O 1.235 -0.061 0.985", "O 0.084 0.697 3.221", "O 0.872 -2.617 0.631", "H -1.497 1.276 -2.380", "H -2.702 0.667 -1.225", "H -1.965 2.273 -0.979", "H 0.323 -2.599 -0.195", "H 1.125 -1.065 0.882", "H -0.737 -1.168 -1.279", "H 0.671 1.247 3.763", "H -1.070 0.212 0.343", "H 0.799 0.226 1.844", "H -0.687 1.260 3.043", "H -0.332 -2.192 -2.377", "H 1.691 -3.077 0.392"], "saddle 2": ["C 0.145 -2.035 1.725", "N 0.620 -1.523 0.436", "Si 1.417 -0.005 0.164", "F 3.004 0.262 0.514", "F 1.866 -0.516 -1.398", "F 0.994 0.609 1.689", "O -0.716 3.119 0.888", "O -0.955 0.805 -2.367", "O 0.592 1.302 -0.577", "O -1.669 -1.384 -1.220", "H -0.403 -2.977 1.567", "H 0.961 -2.234 2.442", "H -0.546 -1.321 2.192", "H 0.987 -2.271 -0.149", "H -0.804 3.953 0.399", "H -0.263 3.364 1.711", "H -1.337 -0.079 -2.015", "H -0.508 0.613 -3.210", "H -0.168 1.081 -1.567", "H 0.141 1.959 0.024", "H -2.458 -1.278 -0.665", "H -0.899 -1.443 -0.583"], "intermediate 2": ["C -2.069 0.699 0.223", "N -1.121 0.541 -0.889", "Si -0.399 -0.954 -1.403", "F -1.274 -2.160 -2.099", "F -0.672 -1.684 0.128", "F -0.085 -0.299 -2.951", "O 0.570 -1.192 2.498", "O 1.257 -1.264 -1.186", "O 2.233 -0.062 0.901", "O 0.961 2.039 0.252", "H -2.992 0.109 0.091", "H -2.352 1.759 0.312", "H -1.607 0.396 1.172", "H -1.373 1.139 -1.674", "H 0.076 -0.575 3.061", "H -0.031 -1.405 1.751", "H 1.792 -1.025 -1.960", "H 1.971 -0.606 0.080", "H 1.816 0.867 0.698", "H 1.657 -0.463 1.649", "H 1.413 2.580 -0.415", "H 0.229 1.559 -0.240"], "saddle 3": ["C -2.057 0.700 0.226", "N -1.048 0.580 -0.844", "Si -0.392 -0.952 -1.402", "F -1.366 -2.080 -2.092", "F -0.670 -1.688 0.122", "F -0.093 -0.274 -2.943", "O 0.553 -1.203 2.524", "O 1.244 -1.321 -1.223", "O 2.283 0.015 0.905", "O 0.946 1.926 0.266", "H -2.971 0.120 0.017", "H -2.338 1.757 0.341", "H -1.643 0.353 1.182", "H -1.306 1.170 -1.635", "H 0.024 -0.595 3.063", "H -0.003 -1.400 1.740", "H 1.773 -1.091 -2.002", "H 2.077 -0.570 0.126", "H 1.667 1.040 0.610", "H 1.746 -0.397 1.643", "H 1.406 2.478 -0.389", "H 0.168 1.434 -0.237"], "intermediate 3": ["C -2.394 -0.109 1.319", "N -2.113 -0.835 0.053", "Si -0.450 -1.851 -0.082", "F 0.915 -2.807 -0.234", "F -1.000 -2.761 1.156", "F -0.973 -2.288 -1.567", "O 0.368 -0.454 0.161", "O 0.008 2.125 -0.699", "O 2.754 2.374 -0.776", "O 3.018 -0.204 0.117", "H -2.399 -0.824 2.151", "H -1.611 0.639 1.485", "H -3.370 0.389 1.258", "H -2.138 -0.163 -0.722", "H 0.027 1.203 -0.350", "H -2.893 -1.475 -0.136", "H -0.403 2.651 0.004", "H 3.463 -0.754 -0.546", "H 3.034 0.716 -0.252", "H 3.025 2.523 -1.695", "H 1.765 2.379 -0.795", "H 1.367 -0.475 0.148"], "saddle 4": ["C 0.383 -2.417 0.253", "N -0.305 -1.144 -0.001", "Si 0.785 0.176 -2.277", "F 1.472 0.719 -3.624", "F 2.059 -0.269 -1.429", "F 0.014 -1.122 -2.787", "O -0.082 1.389 -1.748", "O 1.494 0.768 1.450", "O -2.016 1.615 -0.068", "O -0.800 1.994 2.323", "H 0.748 -2.835 -0.696", "H 1.257 -2.241 0.897", "H -0.257 -3.175 0.740", "H -0.679 -0.771 0.875", "H -0.824 1.387 -1.053", "H -1.129 -1.309 -0.582", "H 1.102 0.239 0.728", "H -1.147 1.476 3.065", "H -1.647 1.726 0.849", "H 2.102 1.381 1.009", "H -2.595 0.839 -0.022", "H 0.066 1.573 2.096"], "the products' complex": ["C -0.495 -1.729 -2.196", "N -0.694 -1.678 -0.729", "Si -0.843 2.080 0.159", "F 0.345 1.240 -0.699", "F -2.053 2.939 1.016", "F -0.859 3.246 -0.999", "O 0.228 2.250 1.436", "O 1.815 -1.755 0.539", "O 2.278 0.533 1.955", "O -1.862 0.763 -0.024", "H 0.012 -2.665 -2.461", "H 0.120 -0.873 -2.497", "H -1.471 -1.678 -2.696", "H -1.178 -0.796 -0.442", "H 1.914 -2.483 1.171", "H -0.131 2.718 2.204", "H 0.222 -1.717 -0.219", "H 3.094 0.970 1.669", "H 1.557 1.181 1.756", "H 1.995 -0.932 1.063", "H -2.730 0.851 0.397", "H -1.264 -2.466 -0.403"], "intermediate 4": ["C -2.196 -0.489 -2.268", "N -0.890 -0.857 -1.672", "Si -0.566 -0.630 0.251", "F 0.971 -1.224 -0.078", "F -1.250 -2.153 0.469", "F -2.041 0.165 0.417", "O 2.542 1.663 0.441", "O 0.128 1.090 -0.267", "O -0.137 -0.392 1.901", "O 2.388 0.114 2.640", "H -2.367 0.585 -2.136", "H -2.996 -1.045 -1.764", "H -2.201 -0.732 -3.339", "H -0.710 -1.846 -1.870", "H 3.202 1.305 -0.173", "H -0.151 -0.353 -2.172", "H 1.093 1.311 -0.011", "H -0.426 1.838 0.008", "H -0.833 0.019 2.430", "H 2.627 1.122 1.273", "H 1.432 -0.088 2.442", "H 2.381 0.598 3.479"]}, "notes_on_the_results": {"doubts": ["For saddle 2: a further imaginary mode of 105i cm⁻¹ remained, though it was pushed along that mode and relaxed again."]}, "run_times": ["search by a learned potential (OrbMol-v2) plus a model of solvation, 2 runs (12 to 22 atoms): 287 to 1,482 s each on 16 vCPUs (AMD EPYC).", "convergence of saddles, with the descents to their ends, by B3LYP-D4 in C-PCM water, in PySCF, 7 runs (22 atoms): 306 to 1,112 s each on 8 vCPUs (AMD EPYC, Intel Xeon).", "relaxation of the lowest candidates by B3LYP-D4 in C-PCM water, in PySCF, 6 runs (22 atoms): 276 to 753 s each on 8 vCPUs (AMD EPYC, Intel Xeon).", "vibrations by B3LYP-D4 in C-PCM water, in PySCF, 10 runs (22 atoms): 357 to 850 s each on 16 vCPUs (AMD EPYC, Intel Xeon).", "def2-TZVPD single points in PySCF, in four functionals in SMD water, and in ωB97M-V also in C-PCM and a vacuum, 16 runs (3 to 22 atoms): 18 to 654 s each on 4 vCPUs (AMD EPYC, Intel Xeon).", "search by a learned potential (OrbMol-v2) plus a model of solvation, 4 runs (3 to 10 atoms): 10 to 240 s each on 4 vCPUs (AMD EPYC).", "relaxation of the lowest candidates by B3LYP-D4 in C-PCM water, in PySCF, 5 runs (3 to 12 atoms): 12 to 133 s each on 4 vCPUs (AMD EPYC).", "vibrations by B3LYP-D4 in C-PCM water, in PySCF, 5 runs (3 to 12 atoms): 7 to 235 s each on 4 vCPUs (AMD EPYC, Intel Xeon)."]}